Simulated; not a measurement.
{"formula": "La3FeSiS7", "space_group": "P6_3", "property": "surface energy and band edges", "of": {"face": "(1 1 -2 0)", "termination": "La, with La at 0.36 Å and S at 0.47 Å beneath it as cut"}, "method": {"name": "r²SCAN on a slab, with HSE06 for the band edges that are marked so", "program": "dft", "known_error": "Magnets with a gap are untested, and on ten faces of other crystals ionisation energies were on average 0.8 eV too low in r²SCAN and 0.4 eV off in HSE06, and up to 1.7 and 1.1 too low."}, "notes": ["Those differ slightly, which adds to the error of any difference between the runs, and can by itself fail a check.", "The slab was started in the crystal's magnetic order, and no other was tried at the face.", "The band edges given are the crystal's own.", "The surface stress is rough: in our test on one face of a metal, it went from 0.8 to 1.9 N/m with the mesh and the thickness.", "The moments are sizes, for each element's outermost atoms, however deep those lie. Each is within a sphere whose radius is about 0.4 of its atom's shortest bond, so a change in that bond at the face changes the value by that alone.", "The cut parts a slightly buckled plane of atoms, and a face that ends in the whole plane can have very different values.", "The cut breaks 15.4 La–S (2.84 to 3.24 Å) bonds per nm², for the two new faces together.", "The slab's atoms weren't shaken in DFT, so any distortion that orders the orbitals at the face may have been missed. In our tests with a U on six faces whose ions have a choice of orbitals, shaking lowered two surface energies, by 12 and 23%.", "The slab is bare and stoichiometric. A learned potential (PET-OMat) chose its cut and starting positions, from which r²SCAN relaxed it, with its middle held. A reconstruction may have been missed.", "The remaining notes are on the crystal's structure and ground state.", "r²SCAN can choose the wrong magnetic order, or give one to a crystal that really has none."], "caution": "Some of these results are doubtful; see the notes after them.", "structure": {"cell": {"a": 10.297, "c": 5.836}, "sites": [["La", "6c", 0.1264, 0.3563, 0], ["Fe", "2a", 0, 0, 0.2406], ["Si", "2b", "1/3", "2/3", 0.5826], ["S", "2b", "1/3", "2/3", 0.2226], ["S", "6c", 0.0841, 0.2376, 0.4753], ["S", "6c", 0.1144, 0.5883, 0.7199]], "relaxed_in": "r²SCAN", "starting_structure": "a calculated one from the Materials Project", "slab": {"atoms": 72, "thickness_A": 15.4, "surface_cell": {"a": 5.84, "b": 17.84, "gamma": 90.0}}}, "values": {"surface_energy_J_per_m2": 0.86, "ionisation_energy_eV": 2.51, "electron_affinity_eV": 2.1, "ionisation_energy_hse06_eV": 2.88, "electron_affinity_hse06_eV": 1.9, "work_function_eV": 2.27, "gap_at_face_eV": 0.0, "tensile_surface_stress_averaged_over_directions_N_per_m": 0.4, "outer_atoms_move_out_from_slab_middle_A": {"La": -0.24}, "moment_within_spheres_of_topmost_atoms_μB": {"Fe": 2.94}, "their_moment_within_spheres_in_the_crystal_μB": {"Fe": 2.86}}, "ground_state": {"method": "r²SCAN", "program": "dft", "energy_above_hull_meV_per_atom": 44, "magnetic_order": "antiferromagnetic"}, "notes_on_the_results": {"notes": ["The slab has next to no gap. That may be because its faces have states of their own, but also because its d or f electrons have filled other orbitals than in the crystal, so all its values are doubtful.", "HSE06 was run on a mesh that is coarse for a slab with no gap, so its band edges are less sure.", "Another cut of this face gives 0.85 J/m².", "The remaining notes are on the crystal's structure and ground state.", "Started from a learned potential's guess instead, DFT relaxes the crystal into another form, with space group P1 and 22.71 Å³ per atom, which is 7 meV per atom lower, and which the energy above the hull doesn't count.", "Without a U, the gap in r²SCAN of a compound with moments on an open d shell can be several times too narrow."]}, "run_times": {"this_property": ["The learned potential PET-OMat, first guess at the structure, which DFT may not use (24 atoms): 11 s on 4 vCPUs (AMD EPYC).", "The learned potential PET-OMat, screening and relaxations of candidate slabs, 5 runs: from 79 s (at most 96 atoms, 1 face) to 7.7 min (at most 96 atoms, 12 faces) on 16 vCPUs, summing to 18 min.", "r²SCAN relaxation in a fixed cell, 9 runs (spin-polarised, cell with vacuum): from 1.9 min (48 atoms, 8 k-points, 8 steps) to 17 min (72 atoms, 16 k-points, 5 steps) on 16 vCPUs, summing to 59 min.", "r²SCAN relaxation in a fixed cell (120 atoms, 16 k-points, spin-polarised, cell with vacuum, 7 steps): 23 min on 32 vCPUs (Intel Xeon).", "r²SCAN single point, 20 runs (spin-polarised): from 30 s (48 atoms, 3 k-points, cell with vacuum) to 28 min (120 atoms, 9 k-points, cell with vacuum) on 16 vCPUs, summing to 95 min.", "r²SCAN single point, 3 runs (spin-polarised, cell with vacuum): from 10 min (72 atoms, 40 k-points) to 54 min (120 atoms, 30 k-points) on 32 vCPUs (Intel Xeon), summing to 92 min.", "r²SCAN single point with band energies, 3 runs (spin-polarised): from 31 s (24 atoms, 45 k-points, bands at 1 k-point) to 11 min (72 atoms, 10 k-points, bands at 22 k-points, cell with vacuum) on 16 vCPUs, summing to 16 min.", "r²SCAN single point with band energies (24 atoms, 16 k-points, bands at 1 k-point, spin-polarised): 42 s on 4 vCPUs (Intel Xeon).", "r²SCAN single point with band energies (72 atoms, 40 k-points, bands at 22 k-points, spin-polarised, cell with vacuum): 15 min on 32 vCPUs (Intel Xeon).", "HSE06 single point with band energies (24 atoms, 16 k-points, bands at 1 k-point, spin-polarised): 2.1 min on 16 vCPUs (AMD EPYC).", "PBEsol+U single point, 2 runs (24 atoms, 12 k-points, spin-polarised): 23 to 24 s each on 4 vCPUs (AMD EPYC).", "PBEsol+U search for the lowest filling of the orbitals (24 atoms, 12 k-points, spin-polarised, light settings): 2.6 min on 4 vCPUs (AMD EPYC).", "HSE06 single point with band energies (24 atoms, 16 k-points, bands at 1 k-point, spin-polarised): 3.9 min on 32 vCPUs (AMD EPYC).", "HSE06 single point, 2 runs (48 atoms, spin-polarised, cell with vacuum): 5.0 min (6 k-points) and 13 min (3 k-points) on 16 vCPUs.", "HSE06 single point, 2 runs (spin-polarised, cell with vacuum): 11 min (48 atoms, 8 k-points) and 23 min (72 atoms, 4 k-points) on 32 vCPUs.", "r²SCAN single point, 3 runs (72 atoms, spin-polarised, cell with vacuum): from 17 min (9 k-points) to 35 min (36 k-points) on 16 vCPUs (Intel Xeon), summing to 86 min.", "r²SCAN single point (72 atoms, 9 k-points, spin-polarised, cell with vacuum): 43 min on 32 vCPUs (Intel Xeon).", "r²SCAN single point, with its SCF unconverged (72 atoms, 9 k-points, spin-polarised, cell with vacuum): 10 min on 16 vCPUs (AMD EPYC).", "r²SCAN relaxation in a fixed cell (72 atoms, 21 k-points, spin-polarised, cell with vacuum, 6 steps): 2.4 h on 16 vCPUs (AMD EPYC).", "Together these used 232 vCPU-hours.", "These runs were for 8 cuts of its faces together."]}}